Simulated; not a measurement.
{"formula": "LaAgOS", "space_group": "P4/nmm", "property": "point defect", "of": {"defect": "Mg on La's site"}, "method": {"name": "r²SCAN supercell at one k-point, searched from several starting structures in PBEsol, corrected for its size, and set against HSE06's band edges", "program": "VASP 6.6.1, with our DFT code for the band edges and the permittivity, and pydefect 0.10.1 for the correction", "known_error": "Twenty-four acceptors' levels were 0.26 eV from measured ones on average, and mostly too deep; formation energies were 0.5 eV off for Schottky and Frenkel pairs, nearly all in halides, and a like calculation of neutral oxygen vacancies was 0.8 eV off."}, "notes": ["Charges from +1 to −1 were calculated, in a supercell of 64 atoms whose images lie 11.5 Å apart. There, at one mean-value k-point, away from Γ, VASP relaxed eight defect structures with PBEsol, and then, with r²SCAN, the best at each charge that the defect held. A relaxation stops, often at its first step in the second functional, once it is predicted to gain under 4 meV more in the first or 8 meV in the second, and that gain is counted. One that runs out of steps may have up to 50 meV left. The size correction (after Kumagai and Oba) uses a static permittivity of 16 to 32 by axis.", "Only the nearest neighbours are listed, so longer bonds may be left out.", "The remaining notes are on the crystal's structure and ground state.", "r²SCAN puts Cu's and Ag's filled d levels too high, so such a compound's gap is typically 0.6 to 1.1 eV too narrow, and can close."], "caution": "Some of these results are doubtful; see the notes after them.", "values": {"host_band_gap_eV": 2.38, "stable_charges": [0, -1], "transition_levels": [{"charges": "0/-1", "above_valence_band_eV": 0.02, "below_conduction_band_eV": 2.35, "kind": "shallow acceptor"}], "formation_energy_with_fermi_level_at_valence_band_top_eV": {"0": 2.2, "-1": 2.22}, "formation_energy_with_fermi_level_in_mid_gap_eV": 1.03, "growth_for_these_energies": {"favours_the_defect": "most", "chemical_potentials_from_elements_at_0_K_eV": {"Mg": -3.63, "La": -6.38}, "in_equilibrium_with": ["solid Ag₂S from the Materials Project", "solid AgS₂ (structure by analogy)", "solid MgO from the Materials Project"]}}, "structure": {"origin_choice": 2, "cell": {"a": 4.069, "c": 9.1}, "sites": [["Ag", "2a", 0.75, 0.25, 0], ["La", "2c", 0.25, 0.25, 0.3646], ["O", "2b", 0.75, 0.25, 0.5], ["S", "2c", 0.25, 0.25, 0.8081]], "relaxed_in": "r²SCAN", "starting_structure": "a measured one from the Crystallography Open Database"}, "ground_state": {"method": "r²SCAN", "program": "our DFT code", "energy_above_hull_meV_per_atom": 0, "magnetic_order": "none"}, "notes_on_the_results": {"notes": ["The perfect crystal gains by a distortion that a defect or a carrier set off in another calculation, so it is probably unstable at 0 K, and these numbers are for the undistorted form.", "Aligned by the mean electrostatic potential, HSE06's valence-band top lies 0.46 eV below r²SCAN's, and its conduction-band bottom 0.14 eV above r²SCAN's, whose gap is 1.77 eV with the supercell's settings. Unless it is said below, a deep level stays put while those edges move, so its depth changes by that edge's shift.", "The level (0/−1) is shallow: no deeper state of its hole was found by a search that began in PBEsol, and a hydrogen-like model with a calculated band mass of 0.96 free-electron masses binds it by roughly 0.021 eV.", "At a charge of −1, it has 4 O at 2.03 Å, where La had 4 O at 2.38 Å and 4 S at 3.28 Å (of which 4 S are now 3.85 Å away), and lies 0.9 Å off the site.", "With the Fermi level at the valence-band top, the formation energy is 3.72 eV at a charge of +1. By these runs that charge is never stable, and in a larger cell the defect may not keep it.", "O₂ is taken as no richer than at 1000 K and 1 bar, and all else is at 0 K. With the Fermi level less than 0.15 eV below the conduction-band bottom its energy is below zero, so it would form until it had pushed the Fermi level back."]}, "run_times": {"this_property": ["Our DFT code, r²SCAN single point (8 atoms, 64 k-points): 6 s on 4 vCPUs (AMD EPYC).", "Our DFT code, HSE06 single point (8 atoms, 64 k-points): 19 s on 16 vCPUs (AMD EPYC).", "Our DFT code, r²SCAN single point with band energies (8 atoms, 128 k-points, bands at 4 k-points): 9 s on 4 vCPUs (AMD EPYC).", "Our DFT code, r²SCAN DFPT Γ-point phonons, permittivity and Born charges with their ground state (8 atoms, 100 k-points, further k-points of its own for the field's response): 22 s on 16 vCPUs (AMD EPYC).", "pydefect, finite-size charge corrections, 8 runs: 2 to 3 s each on 4 vCPUs, summing to 18 s.", "Its runs, timed or not, include those on the perfect crystal, and any on an element, but not those behind its hull of competing phases."]}}